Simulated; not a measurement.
{"formula": "La2In3Al", "space_group": "Fmmm", "property": "Bader charges", "method": {"name": "r²SCAN, with Bader's analysis of the density", "program": "our DFT code", "known_error": "In our tests on over 100 crystals, our DFT code's and VASP's mean charges of an element differed by 0.01 e in the median, and by about 0.3 e at most, in perchlorates, where our DFT code's match a calculation with all the electrons."}, "notes": ["A Bader charge is not an oxidation state: in a salt it's usually smaller, and in an alloy it also counts how the atoms share the space.", "Our own script averages the atoms' charges, and gives any maximum of the density on a bond between two like atoms of a non-metal or metalloid to those atoms.", "Electrons between the atoms, as in an electride, count as an atom's unless the density has a maximum there."], "values": {"mean_charges_e": {"La": 1.29, "In": -0.89, "Al": 0.11}, "mean_basin_volumes_Å3": {"La": 25.3, "In": 30.7, "Al": 21.7}}, "structure": {"cell": {"a": 8.066, "b": 9.707, "c": 16.814}, "sites": [["La", "8f", 0.25, 0.25, 0.25], ["La", "8g", 0.2474, 0, 0], ["In", "8i", 0, 0, 0.1703], ["In", "16m", 0, 0.2439, 0.4149], ["Al", "8i", 0, 0, 0.3335]], "relaxed_in": "r²SCAN", "starting_structure": "a calculated one from the Alexandria database"}, "ground_state": {"method": "r²SCAN", "program": "our DFT code", "energy_above_hull_meV_per_atom": 27, "magnetic_order": "none"}, "notes_on_the_results": {"notes": ["The remaining notes are on the crystal's structure and ground state.", "Started from a learned potential's guess instead, DFT relaxes the crystal into another form, with space group Fmmm and 28.59 Å³ per atom, which is 7 meV per atom lower, and which the energy above the hull doesn't count."]}, "run_times": {"this_property": ["Our DFT code, r²SCAN single point with Bader charges (12 atoms, 252 k-points): 49 s on 4 vCPUs (AMD EPYC)."]}}